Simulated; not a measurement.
{"formula": "Ag5Al4", "space_group": "P-1", "property": "electric field gradients and quadrupole couplings", "method": {"name": "r²SCAN", "program": "dft", "known_error": "In our tests on 74 crystals, 83 quadrupole couplings of various elements lay typically 10% from the measured ones, and within 25% four times in five, though small ones can be far off."}, "notes": ["The gradients are for atoms at rest. Vzz is the tensor's principal value of largest size. A coupling is the size of eQVzz/h, for the isotope's tabulated quadrupole moment Q (Stone, IAEA, INDC(NDS)-0833, 2021). A site's number counts its element's sites in the structure's order."], "caution": "Some of these results are doubtful; see the notes after them.", "values": {"sites": {"Ag1": {"Vzz_1e21_V_per_m2": 2.97, "asymmetry": 0.2}, "Ag2": {"Vzz_1e21_V_per_m2": -2.94, "asymmetry": 0.37}, "Ag3": {"Vzz_1e21_V_per_m2": 2.89, "asymmetry": 0.15}, "Al1": {"Vzz_1e21_V_per_m2": -0.96, "asymmetry": 0.33, "Vzz_axis": "at 34° to its shortest bond (to Ag)", "isotope": "27Al", "quadrupole_coupling_size_MHz": 3.41, "highest_NQR_line_MHz": 1.0}, "Al2": {"Vzz_1e21_V_per_m2": -0.97, "asymmetry": 0.35, "Vzz_axis": "at 31° to its shortest bond (to Ag)", "isotope": "27Al", "quadrupole_coupling_size_MHz": 3.42, "highest_NQR_line_MHz": 1.0}}}, "structure": {"cell": {"a": 5.041, "b": 5.027, "c": 6.948, "alpha": 96.58, "beta": 97.61, "gamma": 120.01}, "sites": [["Ag", "1a", 0, 0, 0], ["Ag", "2i", 0.1323, 0.4503, 0.3466], ["Ag", "2i", 0.3407, 0.6705, 0.9985], ["Al", "2i", 0.2167, 0.2205, 0.6716], ["Al", "2i", 0.4461, 0.1058, 0.3284]], "relaxed_in": "r²SCAN", "starting_structure": "a calculated one from the Alexandria database"}, "ground_state": {"method": "r²SCAN", "program": "dft", "energy_above_hull_meV_per_atom": 21, "magnetic_order": "none"}, "notes_on_the_results": {"notes": ["By Löwdin's projections, Al1's p orbital along the axis of Vzz holds 0.89 electrons, and the two across it 0.81 each on average; Al2's p orbital along the axis of Vzz holds 0.89 electrons, and the two across it 0.81 each on average. These counts move charge from anions to cations, so they compare only between sites with like neighbours, and to about 0.03 electron. In our tests an imbalance of under 0.2 electron followed the gradient poorly.", "At Ag1, Ag2 and Ag3, a coarser mesh of k-points may change the gradient by up to a quarter, or by 0.04 × 10²¹ V/m² where it is small."]}, "run_times": {"this_property": ["r²SCAN single point with electric field gradients, 2 runs (9 atoms): 23 s (1,352 k-points) and 39 s (2,720 k-points) on 16 vCPUs (AMD EPYC).", "r²SCAN single point (9 atoms, 600 k-points): 14 s on 16 vCPUs (AMD EPYC).", "Together these used 20 vCPU-minutes."]}}